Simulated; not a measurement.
{"what": "the Si 2p and O 1s XPS lines at a defect", "defect": "a dangling bond on Si, backed by two Si and one O", "place": "0.7 Å into the Si from interface 1, the upper (001) face of Si under HfSiO₄", "stack": "HfSiO₄ on Si(001)", "series": ["XPS lines: the dangling bonds of one stack, in a stack of HfSiO₄ on Si(001)"], "model": "The clean cell has 234 atoms and is 10.9 × 10.9 Å in the plane. It repeats 17 Å of Si and 16 Å of amorphous HfSiO₄, with no vacuum. The cell is a periodic stack of 17 Å of Si(001), at its own r²SCAN lattice in the plane, and 16 Å of amorphous HfSiO₄, of about 5.5 g/cm³. The channel's two faces have 24 Si–O and 4 Si–H bonds, and 2 Si–Si between their own atoms. The film has just enough oxygen to close every shell. The learned potentials NEP89 and PET-MAD melted the film and cooled it over about 160 ps, with restraints that kept the faces' chosen bonds, the layers and a small dipole, and kept it from crystallising. It was chosen from several such quenches for a clean gap and a weak field in the channel, in r²SCAN. r²SCAN made and undid 24 defects in it, to let it settle, and relaxed its atoms and its period. A real interface has many local structures, and this is only one model.", "method": "XPS binding energies by ΔSCF in VASP 6.6.1, with plane waves to 420 eV and PAW potentials, in the screened hybrid HSE06, the meta-GGA r²SCAN and the GGA PBEsol, each self-consistent. A binding energy is the total energy with one core electron taken from one atom, less the ground state's, with the atoms held. The valence electrons relax about the hole. The hole is spherical and has no spin, and the other core electrons are frozen, so there are no multiplets, spin–orbit splittings, satellites or widths. The structures were relaxed beforehand in our DFT code's HSE06. The runs have the one k-point (¼, ¼, ¼). The electron leaves the cell, and the hole's periodic images are removed by this study's own solution of Komsa and Pasquarello's model, with the layers' calculated optical permittivities. That leaves a lone hole at its nearest interface, with the thick layer on each side going on for ever, and with any layer of under 8.5 Å between them as it is. No layer has free carriers. The defect has the lowest form that a search found near its site, from starts that were built by rule or proposed by learned potentials. It's named as it was built, and its bonds show what it became. Only a few of the added and near atoms have a hole. Most near ones were picked for a bond to an added atom or for the largest change of their potential in our DFT code, so they aren't typical. Each charge has the spin that a search for lower electronic states found in our DFT code, and keeps it with the hole. Of the charges that stayed at the defect, those given are up to three that HSE06 has lowest as the Fermi level crosses the gap of Si, with the one at its top, and the neutral one of a bare O vacancy. None under −4 was tried, and those over +4 only for some impurities and added protons. The defect's own images are removed by that model too, with static permittivities, and its cell is lined up with the clean stack at the far atoms. The PAW files are H, Hf_sv_GW, O and Si_GW. VASP's warning from BRMIX comes once, as a charged cell's run starts from neutral atoms' densities, and is harmless there. Where mixing didn't settle, a run went on by direct minimisation, and any error from FEXCP is that first try's.", "known_errors": "Against measurements, this study's HSE06 values (r²SCAN's at metals) were off on average by 0.32 eV (28.4%) in 55 shifts of atoms at interfaces or defects (with the right sign in 50 of the 51 of 0.3 eV or more), 0.33 eV (12.1%) in 16 shifts between layers (with the right sign in 16 of the 16 of 0.3 eV or more) and 0.42 eV (42% of a typical shift of 1 eV) in 38 lines counted from another element's or from a metal's Fermi level. Our marks are 25% with nine right signs in ten for each of the first two groups, and 0.5 eV for the third. By those, the first misses. Without GeO₂'s values, whose miss led us to change Ge's PAW file, the first group was 0.29 eV (26.6%) off, and the first misses. 49 more measured values have no calculated one. A measured peak's assignment to a bonding is itself often inferred, and some were measured on another shell, as Ga's and Ge's 3d. Of the shifts in the first two groups, Si's 36 were 0.20 eV (10.8%) off; O's 12 were 0.50 eV (32.1%) off. As a test of the frozen core, HSE06's shifts between gas molecules were set against all-electron ΔSCF in PySCF: Si 2p was, on average over 5 shifts, 0.26 eV (12%) too large; O 1s was, on average over 15 shifts, 0.02 eV (1%) off. In r²SCAN, a cell of twice the area moved six shifts in three clean stacks by up to 0.04 eV (4% of a shift of 1 eV), and a 4 × 4 mesh of k-points by up to 0.01. A shift between two layers includes this model's interface dipole. Its error can only be judged from the band offsets, which have the functional's own error too. Over this study's defects the size checks average 0.02, 0.03 and 0.07 eV at charges 0, ±1 and ±2 (about 9, 3 and 6% of the initial-state changes), though far-reaching forms have none. At ±3 and ±4, where few have one, the correction for the defect's images averages 0.4 eV (25%). No higher charge has one, so those are the least sure. ", "notes": ["An unpaired electron splits the lines of the atoms that it lies on, and the values are of the mean.", "No value is given where it wasn't run, as r²SCAN's hole had drawn electrons into an empty level. That is so in HSE06 for Si97 in charge +1 and Si97 in charge 0.", "No value is given where the hole pulls an empty level under the filled ones, and draws electrons into it, which sudden photoemission need not do. That is so in r²SCAN and PBEsol for Si97 in charge +1 and Si97 in charge 0."], "conventions": "A shift is positive where the binding energy is higher, and counts from a layer's mean line in the clean stack: Si 2p from that of the Si and O 1s from that of the amorphous HfSiO₄. A mean line is that of the layer's regular inner atoms, with their mean initial state and the mean screening of up to three of them. A shift's initial-state part is that of the core's Kohn–Sham level in the ground state, and its final-state part is the rest, which comes from how the hole is screened. Each binding energy is calculated as a difference from the same line in a gas, and put on an absolute scale by the measured Si 2p at 107.3 eV in SiH₄ (as given in Ozaki, arXiv:1607.05544, 2016) and O 1s at 539.9 eV in H₂O (as given in Huang, J. Chem. Theory Comput., 20, 7990, 2024). A shift uses no measured value. The valence edge of Si is its bulk's, at the layer's middle in the clean stack, in each functional's own bands, and a crystal's includes spin–orbit coupling. Its distance from this cell's last filled level is our DFT code's, with r²SCAN's for PBEsol. A measurement from the Fermi level is higher by that level's height over the edge. An IAO charge is an atom's charge in our DFT code's intrinsic atomic orbitals, in HSE06, without the hole. Atoms keep their numbers in the clean stack. A depth counts from the plane that divides two layers, which an interface's own atoms can lie on either side of. Interface 1 is the upper (001) face of Si under HfSiO₄. Interface 2 is the lower (001) face of Si under HfSiO₄. Added atoms follow the last. A change is an atom's binding energy with the defect, less its own in the clean stack. Places in Å count from the defect's centre, with z across the layers. A size check is what a cell of twice the area, relaxed again, would add to a line's initial-state part, going by the potential at that atom in our DFT code's HSE06. The values don't include it.", "mean_lines_of_the_clean_stack": [{"line": "Si 2p", "layer": "Si", "inner_atoms": 71, "of_which_a_hole_counts_in_the_mean": 1, "shift_eV": "the zero", "Si 2p binding energy from the valence edge of Si, eV": {"HSE06": 99.15, "r²SCAN": 99.3, "PBEsol": 99.62}, "standard_deviation_of_their_initial_state_shifts_in_PBEsol_eV": 0.08, "slope_of_the_layer's_initial_state_shifts_along_z_in_PBEsol_eV_per_nm": 0.09, "part of the line that is screening by the other layers, in the continuum model, eV": 0.02}, {"line": "Si 2p", "layer": "amorphous HfSiO₄", "inner_atoms": 17, "of_which_a_hole_counts_in_the_mean": 3, "shift_eV": {"HSE06": 3.39, "r²SCAN": 3.46, "PBEsol": 3.1}, "Si 2p binding energy from the valence edge of Si, eV": {"HSE06": 102.54, "r²SCAN": 102.76, "PBEsol": 102.71}, "standard_deviation_of_their_initial_state_shifts_in_PBEsol_eV": 0.26, "slope_of_the_layer's_initial_state_shifts_along_z_in_PBEsol_eV_per_nm": 0.19, "part of the line that is screening by the other layers, in the continuum model, eV": -0.15}, {"line": "O 1s", "layer": "amorphous HfSiO₄", "inner_atoms": 56, "of_which_a_hole_counts_in_the_mean": 3, "shift_eV": "the zero", "O 1s binding energy from the valence edge of Si, eV": {"HSE06": 531.21, "r²SCAN": 531.48, "PBEsol": 531.69}, "standard_deviation_of_their_initial_state_shifts_in_PBEsol_eV": 0.43, "slope_of_the_layer's_initial_state_shifts_along_z_in_PBEsol_eV_per_nm": 0.19, "part of the line that is screening by the other layers, in the continuum model, eV": -0.12}], "the_same_atoms_in_the_clean_stack": [{"atom": "Si97", "place": "0.7 Å into the Si from interface 1", "bonds_angstrom": {"H108": 1.483, "O107": 1.667, "Si94": 2.315, "Si91": 2.319}, "iao_charge": 0.65, "Si 2p shift, eV": {"HSE06": 0.99, "r²SCAN": 1.03, "PBEsol": 0.86}, "parts_of_PBEsol's_shift_eV": {"initial_state": 0.31, "final_state": 0.55}}, {"atom": "O107", "place": "at interface 1", "bonds_angstrom": {"Si97": 1.667, "Si98": 1.677}, "bond_angles_degrees": [138], "iao_charge": -0.9, "O 1s shift, eV": {"HSE06": -0.09, "r²SCAN": -0.03, "PBEsol": -0.09}, "parts_of_PBEsol's_shift_eV": {"initial_state": 0.55, "final_state": -0.64}}], "with_the_defect": [{"charge": "+1", "net_spin_moment_mu_B": 0, "Fermi levels at which our DFT code's HSE06 has it lowest of the charges that stayed at the defect, in eV over the valence edge of Si where that layer comes nearest, in a gap of 1.13 eV": [0.0, 0.36], "place": "1.1 Å into the Si from interface 1", "atoms_with_a_hole": [{"atom": "Si97", "which": "0.0 Å from the defect's centre", "place": "1.1 Å into the Si from interface 1", "bonds_angstrom": {"O107": 1.603, "Si94": 2.27, "Si91": 2.271}, "bond_angles_degrees": [112, 112, 130], "iao_charge": 0.82, "size_check_eV": 0.0}, {"atom": "O107", "which": "1.6 Å from the defect's centre", "place": "0.2 Å into the Si from interface 1", "bonds_angstrom": {"Si97": 1.603, "Si98": 1.684}, "bond_angles_degrees": [137], "iao_charge": -0.88, "O 1s shift, eV": {"HSE06": 0.41, "r²SCAN": 0.32, "PBEsol": 0.19}, "parts_of_PBEsol's_shift_eV": {"initial_state": 1.08, "final_state": -0.89}, "change_eV": {"HSE06": 0.5, "r²SCAN": 0.35, "PBEsol": 0.28}, "parts_of_PBEsol's_change_eV": {"initial_state": 0.53, "final_state": -0.25}, "size_check_eV": 0.01}], "near_atoms_angstrom": {"Si97": [0.0, 0.0, 0.0], "O107": [0.92, 0.94, 0.92], "Si91": [1.13, -1.81, -0.79], "Si94": [-1.73, 1.15, -0.92], "Si98": [2.04, 2.17, 0.69], "Si82": [2.4, -0.27, -2.13], "Si81": [-0.25, 2.44, -2.22], "O223": [-0.36, 0.09, 3.61], "Si86": [-3.12, -0.4, -1.98], "Si83": [-0.4, -3.1, -2.04], "O113": [-2.7, 1.7, 1.95], "Si102": [-2.58, 2.66, 0.67], "Si73": [1.06, 1.05, -3.52], "Si90": [3.68, 1.07, -0.65], "Si100": [2.74, -2.72, 0.71], "Si89": [1.03, 3.74, -0.75], "O109": [2.26, 2.59, 2.22]}, "PBEsol's initial-state changes of the near atoms' lines, with no hole, eV": {"Si97 2p": 1.26, "O107 1s": 0.53, "Si91 2p": 0.64, "Si94 2p": 0.62, "Si98 2p": 0.3, "Si82 2p": 0.51, "Si81 2p": 0.46, "O223 1s": 0.19, "Si86 2p": 0.28, "Si83 2p": 0.28, "O113 1s": 0.21, "Si102 2p": 0.36, "Si73 2p": 0.3, "Si90 2p": 0.23, "Si100 2p": 0.27, "Si89 2p": 0.23, "O109 1s": 0.31}}, {"charge": "0", "net_spin_moment_mu_B": 1, "hirshfeld_spins_in_dft's_HSE06": {"Si97": 0.56}, "Fermi levels at which our DFT code's HSE06 has it lowest of the charges that stayed at the defect, in eV over the valence edge of Si where that layer comes nearest, in a gap of 1.13 eV": [0.36, 1.06], "place": "0.7 Å into the Si from interface 1", "atoms_with_a_hole": [{"atom": "Si97", "which": "0.0 Å from the defect's centre", "place": "0.7 Å into the Si from interface 1", "bonds_angstrom": {"O107": 1.67, "Si94": 2.32, "Si91": 2.323}, "bond_angles_degrees": [107, 108, 114], "iao_charge": 0.49, "size_check_eV": 0.0}, {"atom": "O107", "which": "1.7 Å from the defect's centre", "place": "at interface 1", "bonds_angstrom": {"Si97": 1.67, "Si98": 1.677}, "bond_angles_degrees": [139], "iao_charge": -0.89, "O 1s shift, eV": {"HSE06": -0.16, "r²SCAN": -0.11, "PBEsol": -0.18}, "parts_of_PBEsol's_shift_eV": {"initial_state": 0.6, "final_state": -0.78}, "change_eV": {"HSE06": -0.08, "r²SCAN": -0.08, "PBEsol": -0.09}, "parts_of_PBEsol's_change_eV": {"initial_state": 0.05, "final_state": -0.14}, "size_check_eV": 0.0}], "near_atoms_angstrom": {"Si97": [0.0, 0.0, 0.0], "O107": [1.05, 1.09, 0.71], "Si94": [-1.46, 1.24, -1.3], "Si91": [1.26, -1.53, -1.2], "Si98": [2.15, 2.27, 0.25], "O223": [-0.23, 0.23, 3.16], "O113": [-2.6, 1.87, 1.49], "Si82": [2.55, -0.16, -2.6], "Si102": [-2.43, 2.77, 0.17], "Si81": [-0.12, 2.55, -2.68], "Si86": [-2.92, -0.23, -2.4], "Si83": [-0.21, -2.91, -2.45], "Si100": [2.86, -2.57, 0.2], "O111": [2.21, -2.9, 1.66], "Si138": [-0.12, -1.25, 3.85], "O170": [-0.86, -2.54, 3.13], "O109": [2.5, 2.79, 1.74]}, "PBEsol's initial-state changes of the near atoms' lines, with no hole, eV": {"Si97 2p": 0.2, "O107 1s": 0.05, "Si94 2p": 0.09, "Si91 2p": 0.11, "Si98 2p": -0.01, "O223 1s": 0.03, "O113 1s": -0.02, "Si82 2p": 0.04, "Si102 2p": -0.02, "Si81 2p": 0.04, "Si86 2p": 0.01, "Si83 2p": 0.01, "Si100 2p": -0.01, "O111 1s": -0.02, "Si138 2p": -0.02, "O170 1s": -0.02, "O109 1s": 0.01}}, {"charge": "−1", "net_spin_moment_mu_B": 0, "Fermi levels at which our DFT code's HSE06 has it lowest of the charges that stayed at the defect, in eV over the valence edge of Si where that layer comes nearest, in a gap of 1.13 eV": [1.06, 1.13], "place": "0.3 Å into the Si from interface 1", "new_bonds_angstrom": {"O107–Hf172": 2.5}, "atoms_with_a_hole": [{"atom": "Si97", "which": "0.0 Å from the defect's centre", "place": "0.3 Å into the Si from interface 1", "bonds_angstrom": {"O107": 1.784, "Si91": 2.364, "Si94": 2.371}, "bond_angles_degrees": [100, 101, 103], "iao_charge": 0.11, "Si 2p shift, eV": {"HSE06": -0.5, "r²SCAN": -0.45, "PBEsol": -0.38}, "parts_of_PBEsol's_shift_eV": {"initial_state": -0.52, "final_state": 0.14}, "change_eV": {"HSE06": -1.49, "r²SCAN": -1.49, "PBEsol": -1.24}, "parts_of_PBEsol's_change_eV": {"initial_state": -0.83, "final_state": -0.41}, "size_check_eV": -0.03}, {"atom": "O107", "which": "1.8 Å from the defect's centre", "place": "0.3 Å into the amorphous HfSiO₄ from interface 1", "bonds_angstrom": {"Si98": 1.683, "Si97": 1.784, "Hf172": 2.498}, "bond_angles_degrees": [90, 132, 138], "iao_charge": -0.87, "O 1s shift, eV": {"HSE06": -0.71, "r²SCAN": -0.62, "PBEsol": -0.59}, "parts_of_PBEsol's_shift_eV": {"initial_state": 0.3, "final_state": -0.89}, "change_eV": {"HSE06": -0.62, "r²SCAN": -0.6, "PBEsol": -0.5}, "parts_of_PBEsol's_change_eV": {"initial_state": -0.25, "final_state": -0.25}, "size_check_eV": -0.05}], "near_atoms_angstrom": {"Si97": [0.0, 0.0, 0.0], "O107": [1.13, 1.24, 0.6], "Si91": [1.33, -1.27, -1.48], "Si94": [-1.24, 1.31, -1.54], "O223": [-0.15, 0.41, 2.91], "Si98": [2.21, 2.36, -0.05], "O113": [-2.55, 2.05, 1.17], "Si138": [-0.04, -1.1, 3.53], "Si102": [-2.3, 2.89, -0.18], "O170": [-0.79, -2.4, 2.84], "Si100": [2.94, -2.41, -0.16], "O111": [2.32, -2.78, 1.31], "Si86": [-2.78, -0.06, -2.69], "Si83": [-0.07, -2.73, -2.74], "Hf214": [-1.88, 1.68, 2.99], "Hf172": [1.69, 2.01, 2.91], "Si82": [2.66, -0.04, -2.94]}, "PBEsol's initial-state changes of the near atoms' lines, with no hole, eV": {"Si97 2p": -0.83, "O107 1s": -0.25, "Si91 2p": -0.37, "Si94 2p": -0.33, "O223 1s": -0.19, "Si98 2p": -0.26, "O113 1s": -0.24, "Si138 2p": -0.13, "Si102 2p": -0.31, "O170 1s": -0.17, "Si100 2p": -0.26, "O111 1s": -0.17, "Si86 2p": -0.24, "Si83 2p": -0.23, "Hf214 4f": -0.18, "Hf172 4f": -0.21, "Si82 2p": -0.33}}], "agreement_of_the_functionals_on_the_changes": {"margin": 0.1, "all methods": {"on_each_atom's_sign": {"agree": 3, "disagree": 0, "too_close_to_tell": 1}, "on_each_pair's_order": {"agree": 6, "disagree": 0}}, "r²SCAN against HSE06": {"on_each_atom's_sign": {"agree": 3, "disagree": 0, "too_close_to_tell": 1}, "on_each_pair's_order": {"agree": 6, "disagree": 0}, "mean_difference": -0.0325, "mean_absolute_difference_as_percent_of_the_mean_size": 6.3, "mean_absolute_difference_in_changes_between_atoms_as_percent_of_their_mean_size": 7.8}, "PBEsol against HSE06": {"on_each_atom's_sign": {"agree": 3, "disagree": 0, "too_close_to_tell": 1}, "on_each_pair's_order": {"agree": 6, "disagree": 0}, "mean_difference": 0.035, "mean_absolute_difference_as_percent_of_the_mean_size": 22.3, "mean_absolute_difference_in_changes_between_atoms_as_percent_of_their_mean_size": 23.7}}, "median minutes for one hole on 32 CPUs, with each functional starting from the last one's orbitals": {"PBEsol": 4.7, "r²SCAN": 6.6, "HSE06": 28.5}, "run_times": ["single points of the ground state in VASP, in PBEsol, then r²SCAN, then HSE06, 4 runs (233 to 234 atoms): 2,517 to 6,900 s each on 32 vCPUs (AMD EPYC, Intel Xeon).", "single points with a core hole in VASP, in PBEsol, then r²SCAN, then HSE06, 13 runs (233 to 234 atoms): 1,469 to 4,132 s each on 32 vCPUs (AMD EPYC, Intel Xeon).", "single points with a core hole in VASP, in PBEsol, then r²SCAN, 2 runs (233 atoms): 1,071 to 1,635 s each on 32 vCPUs (AMD EPYC)."]}